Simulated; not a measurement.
{"formula": "La2YAg2Al7", "space_group": "R-3m", "property": "optical response and colour of a metal", "method": {"name": "r²SCAN", "program": "dft", "known_error": "In our tests on 21 metals, its reflectance near 633 nm missed the measured one by 4 percentage points in the median, but by 19 to 28 in copper, TiN and AuAl₂, and in an earlier test by 38 in VN."}, "notes": ["The spectrum is that of independent particles, without local fields or spin–orbit coupling. The free electrons' damping isn't calculated, but taken as 0.1 eV. The transitions between bands are smeared by 0.1 eV, and their lifetimes, which would smooth peaks and dips, are left out.", "A reflectance is a flat surface's at normal incidence, and the colour is that of its mirror reflection in daylight. They and ε are means over polarisations. The film is free-standing and has that mean ε, and the sunlight is AM1.5G. The sphere is far smaller than the wavelength, and a value for a range is a mean over photon energy.", "r²SCAN misplaces the f levels of La, so the transitions from or to them are unreliable.", "The lowest plasmon is taken as the first energy at which ε₁ rises through zero with an ε₂ under 2, or under 5 if that zero is sharp. The strongest peak of energy loss can lie far higher. Over 8 eV ε₁ often grazes zero, so the plasmon can be many eV wide, and another zero could have counted. Its energy hasn't been tested against measurement."], "values": {"unscreened_plasma_energy_of_free_electrons_eV": 3.46, "least_unscreened_plasma_energy_over_polarisations_eV": 2.98, "polarisation_of_plasmon_and_onset": "across c", "lowest_plasmon_eV": 13.01, "interband_onset_eV": null, "reflectance_percent": {"450 nm": 62, "550 nm": 62, "633 nm": 62, "650 nm": 61}, "permittivity_at_633_nm": {"ε1": 0.19, "ε2": 34}, "interband_ε2": {"0.5 eV": 45, "0.75 eV": 39, "1 eV": 36, "1.25 eV": 38, "1.5 eV": 32, "2 eV": 33, "3 eV": 17, "5 eV": 7.4}, "colour_CIELAB": {"L*": 83, "a*": 0, "b*": 0, "C*": 1}, "sunlight_absorbed_by_an_opaque_piece_percent": 39, "daylight_through_a_10_nm_film_percent": 14, "width_of_hyperbolic_range_eV": 0.0, "absorption_of_a_small_sphere_in_water_um2_per_um3": {"400 to 700 nm": 11, "700 to 1350 nm": 3.8}, "mean_interband_ε2_from_800_to_2500_nm": 38}, "structure": {"cell": {"a": 5.638, "c": 26.882}, "sites": [["La", "6c", 0, 0, 0.1428], ["Y", "3a", 0, 0, 0], ["Ag", "6c", 0, 0, 0.3359], ["Al", "3b", 0, 0, 0.5], ["Al", "18h", 0.1634, 0.8366, 0.253]], "relaxed_in": "r²SCAN", "starting_structure": "a calculated one from the Open Quantum Materials Database"}, "ground_state": {"method": "r²SCAN", "program": "dft", "energy_above_hull_meV_per_atom": 50, "magnetic_order": "none"}, "notes_on_the_results": {"notes": ["The free electrons' plasma energy is 3.46 eV (3.7 across c and 3.0 along c). The plasmon is given for light polarised across c, where the crystal conducts best. That polarisation's ε₁ first rises through zero at 0.82 eV, but with an ε₂ of 37 that is too damped to count as a plasmon. The lowest zero that is sharp, or has little loss, is the plasmon at 13.01 eV.", "For light polarised across c, the ε₂ of the transitions between bands is already over 1 at 0.3 eV, the lowest energy that is looked at, so no onset is given. A clear window, in which it stays under 1 just above the plasmon, is looked for only where the plasmon lies under 5 eV.", "At 633 nm, by axis, ε is −0.18 + 32i across c and 0.94 + 39i along c. Depending on the polarisation, it reflects 61% across c and 63% along c, a contrast of 2 points.", "The absorption of a small sphere of it in water has no strong, clear peak between 0.5 and 5 eV, but rises to 69 μm² per μm³ by 5 eV. The sphere's plasmon needs ε₁ near −3.5 and a small ε₂.", "From 0.51 eV to 0.81 eV, ε₁ is negative for one polarisation and positive for another, and that is the widest of several such stretches. But to count as hyperbolic it has to be larger in size than ε₂ in both, and no such range is 0.05 eV wide. Within that stretch it comes nearest at 0.58 eV, where ε is −12 + 50i across c and 11 + 47i along c."]}, "run_times": {"this_property": ["r²SCAN single point with independent-particle optics (12 atoms, 256 k-points, 147 bands, k·p interpolation between the k-points): 97 s on 4 vCPUs (AMD EPYC)."]}}